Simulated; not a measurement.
{"material": "amorphous C₅₇H₄₃ at 2.481 g/cm³", "nominal_atomic_percent": {"C": 57.0, "H": 43.0}, "how_its_cells_were_made": "Learned potentials (NEPs) cooled 6 melts of about 144 atoms (starting temperature 4000 K) at 8.8 K/ps, at the stated density. Of several coolings of each, the amorphous one of lowest energy was annealed by the learned potential PET-MAD. The amorphous ones were 6 from NEP89. VASP, in r²SCAN+rVV10 without spin, then relaxed each glass's atoms at 0 K. Springs hindered gas molecules from forming while it was hot. The density is an input. So fast a quench leaves far more dangling bonds than a real film has, and the composition may really crystallise or unmix.", "cell": "Number 2 of 6. One cell's values scatter about the glass's.", "atoms_in_the_cell": {"C": 82, "H": 62}, "structure": {"method": "A learned potential's quench, last relaxed in r²SCAN+rVV10 by our DFT code.", "cubic_cell_side_angstrom": 8.883, "positions_angstrom": {"C": [[6.08, 5.37, 0.48], [8.41, 5.92, 0.2], [8.71, 5.51, 1.68], [1.18, 6.9, 3.21], [3.07, 3.25, 6.23], [7.79, 6.37, 6.32], [8.27, 0.06, 5.18], [8.25, 6.4, 4.86], [2.42, 8.86, 0.43], [4.19, 3.88, 5.41], [3.83, 8.5, 0.51], [1.18, 4.75, 4.48], [7.79, 3.57, 8.67], [0.83, 6.19, 4.52], [1.31, 4.22, 8.74], [4.85, 0.66, 0.47], [7.78, 7.75, 4.47], [6.47, 7.75, 8.84], [1.13, 0.92, 3.01], [1.23, 6.02, 2.01], [6.41, 2.34, 2.96], [3.68, 5.05, 4.51], [3.15, 2.35, 8.72], [7.68, 8.75, 6.57], [4.44, 2.09, 0.59], [5.08, 2.86, 7.38], [7.21, 1.28, 0.22], [5.27, 4.08, 6.48], [7.83, 2.44, 2.6], [7.77, 1.17, 4.39], [2.25, 4.95, 2.28], [7.39, 5.0, 8.47], [0.85, 0.44, 5.43], [5.76, 7.6, 7.52], [5.9, 3.54, 3.71], [4.74, 5.66, 3.57], [3.19, 6.37, 7.41], [6.47, 4.89, 1.87], [5.64, 6.81, 0.76], [2.13, 1.4, 0.53], [6.34, 1.21, 3.94], [6.22, 8.61, 6.58], [6.99, 4.19, 4.6], [2.45, 4.48, 3.72], [2.73, 3.76, 0.08], [0.68, 1.99, 0.49], [3.73, 4.81, 0.13], [1.21, 2.8, 1.75], [0.35, 3.09, 8.38], [6.49, 7.7, 4.02], [5.42, 1.7, 5.0], [6.84, 2.67, 0.02], [2.88, 7.69, 6.86], [8.87, 8.34, 0.6], [3.68, 2.32, 7.26], [5.87, 8.82, 3.33], [1.43, 7.97, 0.46], [5.94, 6.33, 4.24], [5.4, 3.05, 8.84], [7.27, 5.56, 4.07], [0.36, 2.45, 6.96], [0.9, 5.66, 8.54], [1.48, 1.32, 4.39], [1.89, 3.94, 1.24], [4.78, 2.91, 4.46], [1.75, 6.52, 0.57], [5.33, 4.54, 2.77], [8.3, 7.51, 7.17], [7.98, 7.38, 8.67], [2.05, 1.69, 2.09], [5.0, 4.47, 0.19], [4.19, 7.2, 0.55], [7.5, 5.73, 2.54], [8.51, 0.92, 0.44], [6.71, 4.13, 6.08], [1.07, 1.12, 6.77], [3.21, 6.22, 0.07], [4.39, 0.01, 3.14], [3.4, 7.96, 5.52], [8.48, 1.17, 3.03], [6.16, 0.3, 0.29], [7.62, 5.03, 6.92]], "H": [[1.12, 2.34, 4.52], [1.23, 4.39, 5.5], [5.79, 2.15, 2.11], [0.4, 7.63, 3.1], [3.31, 5.83, 5.15], [7.98, 2.09, 4.91], [3.29, 8.46, 7.49], [3.9, 0.45, 3.97], [2.37, 2.77, 5.59], [2.85, 7.55, 4.7], [4.74, 1.0, 5.41], [2.52, 4.01, 6.77], [4.42, 7.62, 5.4], [6.29, 8.78, 2.32], [7.89, 3.61, 4.54], [5.75, 0.62, 6.94], [5.67, 6.27, 5.3], [4.05, 2.59, 3.72], [8.2, 2.25, 6.77], [3.37, 0.14, 5.41], [1.4, 6.65, 5.32], [5.04, 4.95, 7.06], [7.97, 2.72, 1.6], [0.48, 7.59, 7.09], [2.98, 1.89, 2.6], [0.65, 3.15, 2.57], [3.76, 1.29, 6.9], [0.4, 4.21, 3.98], [2.57, 3.41, 3.68], [7.28, 6.78, 2.4], [2.15, 7.39, 3.29], [8.21, 3.25, 3.17], [1.83, 7.88, 6.93], [4.23, 6.37, 2.93], [3.9, 7.98, 2.88], [4.54, 4.03, 2.23], [7.08, 3.15, 6.35], [2.55, 1.36, 4.54], [1.41, 8.41, 5.41], [4.27, 2.37, 1.62], [2.53, 5.62, 7.01], [6.11, 1.99, 5.76], [5.79, 6.56, 7.24], [5.76, 2.09, 7.11], [8.59, 4.56, 6.84], [8.6, 8.07, 1.63], [0.79, 0.46, 7.57], [5.79, 6.99, 1.81], [6.94, 3.95, 1.7], [4.74, 7.82, 7.68], [4.15, 6.09, 7.03], [4.23, 0.68, 2.33], [3.19, 5.38, 2.01], [2.12, 1.22, 6.88], [7.91, 0.72, 7.16], [8.77, 4.44, 1.59], [7.99, 0.36, 2.52], [6.8, 6.67, 6.14], [0.65, 3.15, 6.2], [1.33, 8.78, 2.87], [0.96, 5.95, 7.5], [5.85, 8.43, 5.59]]}}, "density": {"method": "It's an input.", "g_per_cm3": 2.48}, "pressure": {"method": "The static pressure at that density, in r²SCAN+rVV10 by our DFT code.", "known_error": "It was within 1.5 GPa of VASP's in 19 films. It depends on the quench, and isn't a prediction of a deposited film's stress.", "caution": "Some of these results are doubtful; see the notes after them.", "gpa": 28.7, "notes_on_the_results": {"caution": ["At this density the quenched network is strongly compressed, so the values below aren't those of a film that is free of stress."]}}, "thermal_conductivity": {"method": "Calculated by the harmonic theory of Allen and Feldman, in r²SCAN+rVV10 without spin, by our plane-wave PAW DFT code. That relaxed the cell's atoms again at its volume, to 0.003 eV/Å, and found its force constants by perturbation theory, at 500 eV and the k-point (¼, ¼, ¼). They were interpolated to 4×4×4 wavevectors, with the long-ranged forces of the Born charges. A mode's diffusivity sums its couplings to the others by the heat flux, and we gave that sum's delta function a Gaussian's standard deviation of 2.7 meV, which is four spacings of the lower half of the modes. The modes have Bose–Einstein statistics, and the structure is frozen at every temperature. Anharmonicity, the long free paths of sound waves, any electrons' heat and a film's interfaces are left out.", "known_error": "It failed its check, and can read far too low. For 17 films of silicon nitride, silicon and carbon at room temperature, it gave a median 0.7 of the measured value, and 0.4 to 1.0 for eight in ten. It told them apart no better than one constant does. Hydrogenated silicon came out at a third of the measured value, and a bulk diamond-like carbon at under a tenth. Three carbon films read 0.8 to 1.5 at room temperature, and 0.4 to 0.9 at 100 K.", "cautions": ["Some of these results are doubtful; see the notes after them."], "at_300_k_w_per_m_k": 1.73, "along_x_y_and_z_at_300_k_w_per_m_k": [1.83, 2.03, 1.33], "by_temperature_w_per_m_k": {"100 K": 0.426, "150 K": 0.782, "200 K": 1.13, "250 K": 1.45, "300 K": 1.73, "400 K": 2.17, "500 K": 2.48, "600 K": 2.69}, "notes_on_the_results": {"cautions": ["In this cell, halving or doubling the Gaussian changes the value at 300 K by 14%.", "In this cell, halving or doubling the Gaussian changes the value at 100 K by 40%."]}}, "dielectric_response": {"method": "Perturbation theory in r²SCAN+rVV10 by our DFT code, on a shifted 2×2×2 mesh, with the ions' part from the harmonic modes at Γ. One soft mode can dominate that part in a cell.", "known_error": "These weren't checked against measurements, and defect levels in a quenched cell's gap can inflate them. In 16 cells the electronic constant was a median 7% above that of a method in VASP, and the static one 11%.", "electronic_dielectric_constant": 4.98, "static_dielectric_constant": 5.09, "mean_born_charges_e": {"C": -0.02, "H": 0.03}}, "run_times": ["r²SCAN+rVV10 relaxation, perturbation theory with a field and Allen–Feldman sums in our DFT code (144 atoms): 534 s on 16 vCPUs (AMD EPYC)."]}